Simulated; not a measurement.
{"formula": "Ge3Te2Se", "space_group": "P3m1", "property": "piezoelectric response", "method": {"name": "r²SCAN+rVV10, from the Berry phases and stresses of strained cells, the Born charges and the vibrations at Γ, at 0 K, with the response to a field in r²SCAN", "program": "dft", "known_error": "In our tests of r²SCAN on three crystals like wurtzite, d₃₃ was 2 to 20% from the measured one, and a soft crystal's coefficients, or those whose electrons' and atoms' parts largely cancel, can be much further off."}, "notes": ["The coefficients are the independent ones of one domain, in Voigt's notation, with x along a and y in the plane of a and b. e is for a held strain, and d for a free crystal.", "The values leave out spin–orbit coupling.", "The remaining notes are on the crystal's structure and ground state.", "Without spin–orbit coupling, a narrow gap in r²SCAN+rVV10 of a compound of Sb, Te, Hg or Tl can be too wide as well as too narrow.", "With spin–orbit coupling a gap in r²SCAN+rVV10 is usually too narrow, so it needn't be nearer the real one than the gap without."], "caution": "The crystal's structure or ground state is in some doubt; see the notes after the results.", "values": {"largest_longitudinal_e_C_per_m2": 3.24, "largest_longitudinal_d_pC_per_N": 98.7, "largest_shear_d_pC_per_N": 192, "size_of_hydrostatic_d_pC_per_N": 40.2, "largest_longitudinal_g_mV_m_per_N": 138, "largest_thickness_coupling_k2_percent": 24.0, "largest_shear_thickness_coupling_k2_percent": 33.9, "largest_clamped_film_e31f_C_per_m2": 4.23, "largest_harvesting_figure_GPa": 13.9, "e_C_per_m2": {"e15": 2.96, "e22": 1.11, "e31": -0.12, "e33": 2.07}, "d_pC_per_N": {"d15": 156, "d22": 56.0, "d31": -12.7, "d33": 65.6}, "elastic_constants_GPa": {"C11": 103, "C12": 23.3, "C13": 22.7, "C33": 40.4, "C44": 34.4, "C14": 21.6}}, "structure": {"cell": {"a": 4.093, "c": 10.596}, "sites": [["Ge", "1a", 0, 0, 0], ["Ge", "1b", "1/3", "2/3", 0.309], ["Ge", "1c", "2/3", "1/3", 0.6558], ["Te", "1a", 0, 0, 0.4506], ["Te", "1b", "1/3", "2/3", 0.797], ["Se", "1c", "2/3", "1/3", 0.1179]], "relaxed_in": "r²SCAN+rVV10", "starting_structure": "a calculated one from the Open Quantum Materials Database"}, "ground_state": {"method": "r²SCAN+rVV10", "program": "dft", "energy_above_hull_meV_per_atom": 45, "magnetic_order": "none"}, "notes_on_the_results": {"notes": ["The longitudinal e is largest in size along (x, y, z) = (0.00, 0.79, 0.61), at +3.24 C/m². Of that, −0.19 comes from the electrons with the atoms held, and +3.43 from the atoms' shifts, to which the vibration at 95 cm⁻¹ (54% Ge, 32% Se and 13% Te, by kinetic energy) gives +2.67.", "A plate's most nearly longitudinal thickness vibration has a coupling k² of up to 24.0%, with the plate's normal along c. Along it, the static permittivity with the cell held is 38.0, and the stiffness against stretching is 40 GPa. A shear thickness vibration's k² is up to 33.9%, with the normal along a. Its motion is along (x, y, z) = (0.00, 0.73, −0.69), with an e of 2.84 C/m² in size and a stiffness at zero field of 15.8 GPa. The static permittivity along that normal is 112.", "In a film that its substrate holds in the plane, the transverse coefficient e₃₁,f, which is the charge on its faces for a stretch in the plane, is up to 4.23 C/m² in size, with the film's normal along (x, y, z) = (0.00, 0.99, 0.11). With that normal, e₃₁,f is −4.23 C/m² for a stretch along (x, y, z) = (1.00, 0.00, 0.00), against −0.89 for one across that. Of the −4.23, −1.04 comes from the electrons with the atoms held, and −3.19 from the atoms' shifts, to which the vibration at 95 cm⁻¹ (54% Ge, 32% Se and 13% Te, by kinetic energy) gives −2.96. The harvesting figure e₃₁,f²/ε is up to 13.9 GPa, with the normal along (x, y, z) = (0.00, 0.95, 0.31), where e₃₁,f is 4.11 C/m² in size and the film's relative permittivity is 137.", "In size, the largest longitudinal d is 98.7 pC/N, along (x, y, z) = (0.00, 0.84, 0.54). The largest voltage coefficient g of a plate with electrodes on its faces, which is d over the free crystal's permittivity, both along its normal, is 138 mV m/N, along c. The largest shear coefficient of any cut is 192 pC/N in size, with the field along a, and the shear in a plane that contains the field. The hydrostatic coefficient, which is the polarisation that an equal pressure on all sides gives, is 40.2 pC/N in size. For a field along the polar axis, in whichever sense gives the larger result, the least of the three principal strain coefficients is −12.7 pC/N.", "The remaining notes are on the crystal's structure and ground state.", "Learned potentials relaxed some other structures of this formula and put them higher, and DFT didn't calculate them, so one may still be lower."]}, "run_times": {"this_property": ["r²SCAN+rVV10 finite-difference Γ-point phonons with their ground state (6 atoms, 243 k-points): 34 s on 16 vCPUs (AMD EPYC).", "r²SCAN DFPT permittivity and Born charges with their ground state (6 atoms, 243 k-points, 1,125-point k-mesh for the density and further k-points of its own for the field's response): 3.2 min on 16 vCPUs (AMD EPYC).", "r²SCAN+rVV10 single point with Berry-phase polarisation (6 atoms, 605 k-points): 67 s on 4 vCPUs (AMD EPYC).", "r²SCAN+rVV10 single point with Berry-phase polarisation, 4 runs (6 atoms, 605 k-points): 40 to 42 s each on 16 vCPUs (AMD EPYC), summing to 2.7 min.", "Together these used 1.8 vCPU-hours."]}}